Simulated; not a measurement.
{"formula": "AgMg2AlSe4", "space_group": "I-42m", "property": "core-level binding energy in X-ray photoemission", "of": {"line": "Se 3d5/2"}, "method": {"name": "HSE06 without the valence electrons' spin–orbit coupling, with a core electron taken out of one atom in a supercell of 64 atoms, and the valence electrons relaxed (ΔSCF)", "program": "dft", "known_error": "In our tests without moments, this calculation in HSE06 put 15 measured lines of elements past Ti too low by 0.4 to 2.8 eV, so only differences between one element's crystals should be set against measurements."}, "notes": ["The hole leaves the supercell charged. The DFT code adds 0.35 eV for its periodic images, with the electrons' permittivity of 4.9 to 5.1 that it gives in r²SCAN.", "Counted from the valence band's top, an energy tells as much of that top as of the atom's charge, and a spectrum that is counted from the Fermi level would lie higher.", "The energies are the calculation's own, with no measured line to set their scale. In the supercell, the DFT code's search for a lower state of the electrons was off. Satellites, vibrations and surfaces are left out.", "The remaining notes are on the crystal's structure and ground state.", "r²SCAN+rVV10 puts Cu's and Ag's filled d levels too high, so such a compound's gap is typically 0.6 to 1.1 eV too narrow, and can close."], "structure": {"cell": {"a": 5.972, "c": 11.287}, "sites": [["Ag", "2a", 0, 0, 0], ["Mg", "4d", 0, 0.5, 0.25], ["Al", "2b", 0, 0, 0.5], ["Se", "8i", 0.2305, 0.2305, 0.3775]], "relaxed_in": "r²SCAN+rVV10", "starting_structure": "a calculated one from the Alexandria database"}, "values": {"binding_energy_from_the_valence_band_top_eV": 52.32, "counted_from": "the valence band's top"}, "ground_state": {"method": "r²SCAN+rVV10", "program": "dft", "energy_above_hull_meV_per_atom": 10, "magnetic_order": "none"}, "notes_on_the_results": {"notes": ["The same calculation in plain r²SCAN gives 53.74 eV. Part of that difference is the core's own, and alike in all of the element's crystals."]}, "run_times": {"this_property": ["HSE06 single point (8 atoms, 32 k-points): 18 s on 16 vCPUs (AMD EPYC).", "r²SCAN DFPT permittivity and Born charges with their ground state (8 atoms, 5×5×5 k-mesh, further k-points of its own for the field's response): 19 s on 16 vCPUs (AMD EPYC).", "pydefect, image-charge correction: 2 s on 4 vCPUs (AMD EPYC).", "HSE06 ΔSCF core-level binding energy from a ground state and a spin-polarised core-hole run (64 atoms, 4 k-points): 21 min on 32 vCPUs (AMD EPYC).", "r²SCAN+rVV10 single point (8 atoms, 32 k-points): 6 s on 4 vCPUs (AMD EPYC).", "r²SCAN single point (8 atoms, 32 k-points): 6 s on 4 vCPUs (AMD EPYC).", "r²SCAN ΔSCF core-level binding energy from a ground state and a spin-polarised core-hole run (64 atoms, 4 k-points): 1.8 min on 16 vCPUs (AMD EPYC).", "Together these used 12 vCPU-hours."]}}